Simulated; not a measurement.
{"formula": "Nd2ThPN5", "space_group": "I4/mcm", "property": "relaxed structure and formation energy", "method": {"name": "r²SCAN", "program": "Our DFT code, and our DFT code for spin–orbit coupling", "known_error": "On compounds of trivalent lanthanides with 4f in the core in our tests, it missed measured volumes by 1.5% and five formation enthalpies by 0.1 eV per atom on average. Its competing phases and elements may have used any of our builds. Put on one zero, their energies agreed within 0.13 meV per atom in nine of ten, but about one magnetic run in fifty ended in another state."}, "notes": ["A learned potential took the relaxation's first steps, and DFT finished it. No distortion of lower symmetry was looked for, except any that an order of spins or orbitals brings, so the crystal may be unstable against one.", "The values with spin–orbit coupling rest on a further run, with no atom moved. All the others leave it out. In our tests on ThN and ThTe, the coupling raised the formation energy by 0.01 eV per atom in our DFT code, but by 0.06 and 0.03 in VASP.", "The hull is built from a list of measured and predicted phases of these elements, in the same method. Most of those were relaxed by a learned potential and then loosely by DFT, which in a few left the potential's cell as it was.", "A label such as N1 counts that element's sites, in the structure's order.", "The formation energy is relative to double hcp Nd, fcc Th, black P (measured enthalpies usually start from red P or else from white P, which lies higher) and N₂ molecules.", "Our list of phases has no other structure of this formula, so none was compared.", "Nd is calculated as trivalent, with its 4f electrons held in the core, so their moment and levels are left out. Its PAW file is pslibrary's, regenerated with an added f projector that was set by agreement with VASP.", "Thorium has no stable isotope, so this crystal is radioactive.", "The gap in r²SCAN is typically 20 to 30% too narrow, by our tests."], "structure": {"cell": {"a": 6.686, "c": 10.829}, "sites": [["Nd", "8h", 0.1748, 0.6748, 0], ["Th", "4a", 0, 0, 0.25], ["P", "4b", 0, 0.5, 0.25], ["N", "4c", 0, 0, 0], ["N", "16l", 0.1376, 0.6376, 0.3429]], "relaxed_in": "r²SCAN", "before_relaxation": {"source": "a calculated one from the Alexandria database", "space_group": "I4/mcm", "cell": {"a": 6.705, "c": 10.86}, "sites": [["Nd", "8h", 0.1755, 0.6755, 0], ["Th", "4a", 0, 0, 0.25], ["P", "4b", 0, 0.5, 0.25], ["N", "4c", 0, 0, 0], ["N", "16l", 0.1379, 0.6379, 0.3432]]}}, "values": {"formation_energy_eV_per_atom": -1.541, "energy_above_hull_meV_per_atom": 11, "band_gap_eV": 1.51, "gap_is_direct": false, "least_direct_gap_eV": 1.6, "density_g_per_cm3": 8.53, "volume_Å3_per_atom": 13.44, "magnetic_order_without_4f_moments": "none", "formation_energy_with_spin_orbit_eV_per_atom": -1.54, "band_gap_with_spin_orbit_eV": 1.49, "least_direct_gap_with_spin_orbit_eV": 1.59, "dimensions_of_bonding": 3, "is_polar": false, "nearest_neighbours_Å": {"P–N": 1.64, "Nd–N": 2.46, "Th–N": 2.71}, "neighbours": {"Nd": "8 N (2 at 2.46, 2 at 2.47 and 4 at 2.71 Å) and 1 Nd at 3.30 Å", "Th": "10 N (2 at 2.71 and 8 at 2.78 Å)", "P": "4 N at 1.64 Å", "N1": "4 Nd at 2.47 Å and 2 Th at 2.71 Å", "N2": "1 P at 1.64 Å, 3 Nd (1 at 2.46 and 2 at 2.71 Å) and 2 Th at 2.78 Å"}, "shortest_distances_of_other_pairs_Å": {"Nd–Th": 3.66}, "lowest_mixture_of_other_formulas": [{"formula": "ThPN3", "space_group": "Cmcm", "share_of_atoms": 0.556, "formation_energy_eV_per_atom": -1.52, "structure_is_by_analogy": true}, {"formula": "NdN", "space_group": "Fm-3m", "share_of_atoms": 0.444, "formation_energy_eV_per_atom": -1.59, "structure_is_from": "the Materials Project"}], "energy_above_that_mixture_meV_per_atom": 11}, "notes_on_the_results": {"notes": ["The earlier builds can't add it with PAW files that hold 4f electrons in the core. The two runs' gaps are 1.53 eV with the coupling and 1.55 eV without it, and the gap that is given adds that change to the ground state's own.", "Through its 8 N, Nd shares faces with 5 Nd and 4 Th, edges with 2 P, and corners with 2 Nd, 4 Th and 2 P. Through its 10 N, Th shares faces with 8 Nd, edges with 4 Th and 4 P, and corners with 8 Nd and 2 Th. Through its 4 N, P shares edges with 4 Nd and 4 Th, and corners with 4 Nd.", "Formation energies here have false steps from one lanthanide to the next. The energy above the hull mostly cancels these steps. These calculations overstate the lanthanides' contraction. In our r²SCAN tests against measured cells, insulators' volumes were typically 2% too large with Pr or Nd and 1 to 2% too small with Dy to Tm, against 0.5% too large with Y, La or Lu.", "No moments survive from a start with parallel spins.", "The band gap is indirect, from the zone-boundary point k = (0.5, 0.5, 0) to the zone-boundary point k = (0, 0, 1). The least direct gap lies at the zone-boundary point k = (0.5, 0.5, 0). Here k is in the reciprocal axes of the conventional cell."]}, "run_times": {"relaxation_and_ground_state": ["The learned potential PET-OMat, first guess at the structure, which DFT may not use (18 atoms): 13 s on 4 vCPUs (AMD EPYC).", "Our DFT code, r²SCAN single point, 2 runs (18 atoms): 10 s (75 k-points, spin-polarised) and 10 s (200 k-points) on 4 vCPUs (AMD EPYC).", "Our DFT code, r²SCAN relaxation (18 atoms, 75 k-points, 6 steps): 11 s on 4 vCPUs (AMD EPYC).", "Our DFT code, r²SCAN single point with band energies, 2 runs (18 atoms, 75 k-points): 7 s (bands at 10 k-points) and 10 s (bands at 35 k-points) on 4 vCPUs (AMD EPYC).", "Our DFT code, r²SCAN single point with band energies (18 atoms, 3×3×3 k-mesh, bands at 6 k-points): 22 s on 4 vCPUs (Intel Xeon).", "Our DFT code, r²SCAN+SOC single point with band energies (18 atoms, 3×3×3 k-mesh, bands at 6 k-points, with a search for the band edges over many further k-points): 4.0 min on 4 vCPUs (Intel Xeon).", "Together these used 22 vCPU-minutes."]}}